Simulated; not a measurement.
{"formula": "Mg4CuAg3", "space_group": "P4/mmm", "property": "Bader charges", "method": {"name": "r²SCAN, with Bader's analysis of the density", "program": "our DFT code", "known_error": "In our tests on over 100 crystals, our DFT code's and VASP's mean charges of an element differed by 0.01 e in the median, and by about 0.3 e at most, in perchlorates, where our DFT code's match a calculation with all the electrons."}, "notes": ["A Bader charge is not an oxidation state: in a salt it's usually smaller, and in an alloy it also counts how the atoms share the space.", "Our own script averages the atoms' charges, and gives any maximum of the density on a bond between two like atoms of a non-metal or metalloid to those atoms.", "Electrons between the atoms, as in an electride, count as an atom's unless the density has a maximum there."], "values": {"mean_charges_e": {"Mg": 1.55, "Cu": -1.62, "Ag": -1.53}, "mean_basin_volumes_Å3": {"Mg": 6.2, "Cu": 26.1, "Ag": 29.2}}, "structure": {"cell": {"a": 3.245, "c": 13.159}, "sites": [["Mg", "2g", 0, 0, 0.1142], ["Mg", "2g", 0, 0, 0.3711], ["Cu", "1c", 0.5, 0.5, 0], ["Ag", "1d", 0.5, 0.5, 0.5], ["Ag", "2h", 0.5, 0.5, 0.2421]], "relaxed_in": "r²SCAN", "starting_structure": "a calculated one from the Alexandria database"}, "ground_state": {"method": "r²SCAN", "program": "our DFT code", "energy_above_hull_meV_per_atom": 18, "magnetic_order": "none"}, "run_times": {"this_property": ["Our DFT code, r²SCAN single point with Bader charges (8 atoms, 676 k-points): 19 s on 4 vCPUs (AMD EPYC)."]}}